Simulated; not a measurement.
{"formula": "SrCaRu2O8", "space_group": "P-3m1", "property": "lattice thermal conductivity", "of": {"temperature_K": 300}, "method": {"name": "harmonic phonons by finite displacements in r²SCAN", "program": "Our DFT code for the forces and phonopy 4.13 for the interpolation, with our own scripts for the force constants and sums", "known_error": "In our tests of r²SCAN, 11 of 136 crystals with a measured structure had an imaginary mode, and in 7 crystals whose lowest mode was at 20i to 73i cm⁻¹, VASP's lay within 9 cm⁻¹ of it."}, "notes": ["Its magnetic state has less symmetry than its space group, as has any distortion that comes with it, which can split modes, and where it makes two kinds of one named point, the softer is listed.", "The remaining notes are on the crystal's structure and ground state.", "r²SCAN can choose the wrong magnetic order, or give one to a crystal that really has none."], "caution": "Some of these results are doubtful; see the notes after them.", "values": {"conductivity_W_per_m_K": null}, "structure": {"cell": {"a": 5.808, "c": 7.255}, "sites": [["Sr", "1a", 0, 0, 0], ["Ca", "1b", 0, 0, 0.5], ["Ru", "2d", "1/3", "2/3", 0.2065], ["O", "2d", "1/3", "2/3", 0.9658], ["O", "6i", 0.1643, 0.8357, 0.2762]], "relaxed_in": "r²SCAN", "starting_structure": "a calculated one from the Alexandria database"}, "ground_state": {"method": "r²SCAN", "program": "our DFT code", "energy_above_hull_meV_per_atom": 104, "magnetic_order": "antiferromagnetic"}, "notes_on_the_results": {"notes": ["No conductivity was calculated, since the Boltzmann equation needs every phonon to be real.", "There are imaginary modes at 6 of the 6 wavevectors that were calculated. The lowest calculated mode is 79i cm⁻¹ at Γ. It has 57% of its kinetic energy on O and 40% on Sr, and moves the atoms mostly perpendicular to c. O moves furthest. So the crystal would distort at 0 K, unless zero-point motion prevents it. Heat can make such a structure stable, which harmonic phonons can't show.", "The remaining notes are on the crystal's structure and ground state.", "Without a U, the gap in r²SCAN of a compound with moments on an open d shell can be several times too narrow.", "The ground state leaves out spin–orbit coupling, which is strong on Ru, and can change or remove the moments, and with them the order and any gap."]}, "run_times": {"this_property": ["Our DFT code, r²SCAN single point, 101 runs (spin-polarised): from 11 s (24 atoms, 64 k-points) to 68 s (48 atoms, 32 k-points) on 16 vCPUs (AMD EPYC), summing to 67 min.", "Our DFT code, PBEsol+U single point, 4 runs (24 atoms, spin-polarised): from 10 s (18 k-points, light settings) to 21 s (24 k-points) on 4 vCPUs (AMD EPYC), summing to 62 s.", "Our DFT code, PBEsol+U single point (24 atoms, 90 k-points, spin-polarised): 10 s on 16 vCPUs (AMD EPYC).", "Our DFT code, PBEsol+U search for the lowest filling of the orbitals, 2 runs (24 atoms, 8 k-points, spin-polarised, light settings): 8 s each on 4 vCPUs (AMD EPYC).", "Our DFT code, PBEsol+U relaxation (24 atoms, 24 k-points, spin-polarised, 6 steps): 15 s on 16 vCPUs (AMD EPYC).", "Our DFT code, PBEsol+U single point with band energies, 3 runs (24 atoms, 90 k-points, spin-polarised): from 16 s (bands at 24 k-points) to 40 s (bands at 74 k-points) on 16 vCPUs (AMD EPYC), summing to 82 s.", "Our DFT code, PBEsol+U DFPT permittivity and Born charges with their ground state (24 atoms, 60 k-points, further k-points of its own for the field's response, spin-polarised): 59 s on 16 vCPUs (AMD EPYC).", "phonopy, phonon spectrum and thermal properties from given force constants (12 atoms): 3 s on 4 vCPUs (AMD EPYC).", "phonopy, phonon density of states from given force constants (12 atoms): 2 s on 4 vCPUs (AMD EPYC).", "Together these used 19 vCPU-hours."]}}